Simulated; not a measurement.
{"step": "Mo((CH3)3CNH)((CH3)3CN)(NH)* → Mo((CH3)3CN)(NH)* + (CH3)3CNH*", "face": "β-Mo₂N(001)", "about": "Part of a network of reactions for the thermal atomic layer deposition of Mo2N on itself. The slab was cut from the crystal at rev-vdW-DF2's lattice (a = 4.244, c = 7.987 Å), and is 10.3 Å thick, with its lowest 67% of atoms held and Mo and N outermost. In rev-vdW-DF2 it had the lowest surface energy of 12 endings with the film's own formula, of 8 low-index faces that aren't polar, each in its smallest cell. In rev-vdW-DF2's tests of this slab with Cl, CO and an adatom, a finer k-mesh than the energies' moved an energy of adsorption by up to 0.03 eV (1.3%), a wider cell (where the site was the same) by 0.01 eV (0.4%), and more held layers by 0.01 eV (0.6%), where the percentages are of those energies' mean size. In rev-vdW-DF2 3.5% of the bulk crystal's phonon modes are imaginary, down to 125i cm⁻¹, so it may distort, though this slab didn't. By that functional's static energies this ending would take up more N wherever the film is stable, so a lone fragment here binds to a face that would probably be partly covered. Vibrations are taken on a rigid slab, so by the reduced mass the stretch of a bond to one of its N, other than H's, can be a quarter or more too low. The film is taken to be this form of the crystal, though it may grow in another, or be amorphous.", "method": "Plane-wave PAW DFT in our DFT code. rev-vdW-DF2 made the structures and vibrations, from starts that learned potentials proposed, and r²SCAN+rVV10, optB88-vdW and RPBE are single points on those structures. optB88-vdW is close kin to rev-vdW-DF2, so their agreement shows little, and RPBE has no dispersion, so it binds large fragments too weakly. A star marks what is adsorbed. Each fragment is alone in its cell on a clean face, where a film that grows is crowded and rough. Energies are electronic, with no zero-point energy unless they say so. The slab is Mo108N54, with its lowest 108 atoms held, in a cell of 1.62 nm² by 27.5 Å, with a dipole correction. Its k-mesh is 2×2 shifted for structures and 2×2 shifted for energies, which are extrapolated from a Gaussian smearing of 0.2 eV. Each energy had a search for lower electronic states. rev-vdW-DF2's also tested for a magnet, and the other methods have spin only where it found one. Wavenumbers are with the slab held still, so by the reduced mass the stretch of a bond to one of its atoms is too low, by up to about half where that atom is much the lighter. Reactants and products are each at their lowest found, and apart, from runs that aren't among those timed here. Atoms count as bonded within 1.22 times the sum of their covalent radii plus 0.1 Å, and hollows of different stacking aren't told apart.", "search": "The learned potential PET-MAD began 18 scans and 40 guesses with the bonds half made, and refined the lowest, which it also tried at 24 other places. Another learned potential climbed from 32 copies of the lowest tops. DFT tried 3 of the lowest paths, and a lower one may exist. Moves between sites and conformers are taken to be faster than the step. One calculator jumped between all these structures, which is the likely cause of any warning on its trajectory's energy.", "known_errors": ["Against 15 barriers of small molecules on Ru, Rh, Ir and NiAl, derived from measurements (three are those of functionals that match molecular beams, one of them RPBE), the mean absolute error was 0.41 eV (46% of the mean size) in rev-vdW-DF2, 0.50 (55%) in r²SCAN+rVV10, 0.35 (39%) in optB88-vdW and 0.16 (18%) in RPBE. On average rev-vdW-DF2 put the 7 from the gas 0.56 eV (77%) too low, the 5 splittings on the surface 0.29 eV (31%) too low and the 3 recombinations 0.28 eV (22%) too high. In rev-vdW-DF2, 29 differences between them of over 0.2 eV (0.87 on average) were 58% off, and 86% had the right sign. So rev-vdW-DF2 missed our pass mark (0.2 eV and 25%, with differences under 50% off and 85% right in sign). RPBE met it. Trends between faces are barely tested. No measured case had a halogen, a precursor or a large ligand, or was on Mo or a silicide.", "In all 26 whole reactions that were checked against tabulated enthalpies (of metal halides, carbonyls and RuO₄), all four methods put the way from the gaseous precursor to the film too far uphill, by a mean 1.6 to 1.9 eV a molecule (47% to 57% of the mean size). Their spread doesn't show this error, and how it's shared among the steps is unknown.", "A random 162 steps were searched again on PET-MAD alone, about three times as hard and from another seed. In rev-vdW-DF2 its top was over 0.1 eV lower (about 14% of a typical barrier) in 24, and that much higher in 11. Only 10 of the lower ones were converged saddles that lead to the products, and those were at most 0.5 eV lower.", "As a test of the program alone, VASP made r²SCAN+rVV10 single points on the same structures for 1099 steps of smaller fragments without spin. Its barriers differed from our DFT code's by a mean 0.004 eV (0.6% of their mean size), and by at most 0.03."], "outcome": "The top is a saddle that was converged on DFT's forces, with a negative curvature along its mode. DFT relaxations from its two sides gave the structures before and after it. Those could stop at 0.05 eV/Å, so either may be a shelf and no true minimum.", "top_above_the_reactants_eV": {"rev-vdW-DF2": 0.56, "r²SCAN+rVV10": 0.5, "optB88-vdW": 0.57, "RPBE": 0.75, "range": "0.25 eV, 42% of their mean size (0.07 eV without RPBE)"}, "reaction_energy_eV": {"rev-vdW-DF2": -0.04, "r²SCAN+rVV10": -0.09, "optB88-vdW": 0.03, "RPBE": 0.16, "range": "0.25 eV, of values near zero (0.12 eV without RPBE)", "signs": "differ, but only by RPBE's"}, "rates": {"about": "By transition-state theory, at kT/h over the highest in free energy of the top and the two sides, with no tunnelling, diffusion or count of equivalent paths. Where two fragments meet, a constant is per site, and is to be multiplied by both coverages. The adsorbate's atoms vibrate harmonically on a rigid slab, with imaginary modes and those under 50 cm⁻¹ raised to that, which understates the entropy of what is loosely bound.", "°C": [200, 300, 400], "forward": {"rev-vdW-DF2_zero_point_change_to_the_top_eV": -0.04, "rev-vdW-DF2_prefactor_over_the_top_at_300_°C_per_s": "3.7e+12", "log10_rate_constant_per_s": {"rev-vdW-DF2": [7.0, 8.0, 8.7], "r²SCAN+rVV10": [7.6, 8.5, 9.1], "optB88-vdW": [6.9, 7.9, 8.6], "RPBE": [4.9, 6.3, 7.3], "range": [2.7, 2.2, 1.8], "range_without_RPBE": [0.7, 0.6, 0.5]}}, "backward": {"rev-vdW-DF2_zero_point_change_to_the_top_eV": -0.03, "rev-vdW-DF2_prefactor_over_the_top_at_300_°C_per_s": "5.4e+12", "log10_rate_constant_per_s": {"rev-vdW-DF2": [6.7, 7.8, 8.5], "r²SCAN+rVV10": [6.7, 7.8, 8.5], "optB88-vdW": [7.3, 8.3, 9.0], "RPBE": [6.7, 7.8, 8.6], "range": [0.6, 0.5, 0.5], "range_without_RPBE": [0.6, 0.5, 0.5]}}}, "in_rev-vdW-DF2": {"apart": {"Mo((CH3)3CNH)((CH3)3CN)(NH)*": "Mo to 4 Mo; N to 1 Mo (×3)", "Mo((CH3)3CN)(NH)*": "Mo to 4 Mo; N to 1 Mo (×2)", "(CH3)3CNH*": "H to 1 Mo; N to 2 Mo"}, "along_the_path": {"before": {"eV_against_the_top_on_the_structures_mesh": -0.44, "parting_Mo1–N15_Å": 2.12, "bonded": "Mo to 4 Mo; N to 1 Mo (×3)"}, "top": {"eV_against_the_top_on_the_structures_mesh": 0.0, "parting_Mo1–N15_Å": 2.83, "bonded": "Mo to 4 Mo; H to 1 Mo; N to 1 Mo (×3)"}, "after": {"eV_against_the_top_on_the_structures_mesh": -0.47, "parting_Mo1–N15_Å": 3.61, "bonded": "Mo to 4 Mo; H to 1 Mo; N to 2 Mo; N to 1 Mo (×2)"}}, "at_the_top": {"bonds_to_the_slab_Å": {"Mo1–Mo(s)": [2.6, 2.77, 2.77, 2.78], "H8–Mo(s)": [2.17], "N15–Mo(s)": [2.08], "N30–Mo(s)": [2.05], "N31–Mo(s)": [2.06]}, "own_bonds_Å": {"C2–C6": 1.54, "C6–C7": 1.53, "C6–C11": 1.54, "C6–N15": 1.47, "C17–C21": 1.54, "C21–C22": 1.54, "C21–C26": 1.54, "Mo1–N30": 1.94, "C21–N30": 1.46, "Mo1–N31": 1.92}, "bader_charge_e": -1.18, "bader_charges_e": {"Mo1": 0.97, "C2": 0.01, "C6": 0.38, "C7": 0.0, "C11": 0.01, "N15": -1.1, "C17": -0.02, "C21": 0.39, "C22": 0.01, "C26": 0.02, "N30": -1.15, "N31": -1.21}, "work_function_eV": {"clean": 4.16, "with_it": 3.42}, "d_band_centre_of_the_bonded_atoms_when_clean_eV": -0.3, "largest_move_of_a_slab_atom_Å": 0.19, "wavenumbers_cm-1": "112i 59 63 74 78 85 98 112 145 182 189 204 221 224 229 236 253 274 287 298 335 337 356 359 393 401 407 440 446 464 496 507 549 565 584 671 701 755 770 863 868 889 892 915 923 939 976 981 1005 1008 1009 1143 1154 1167 1181 1187 1195 1276 1284 1320 1329 1337 1349 1356 1405 1407 1409 1410 1426 1427 1436 1440 1442 1447 1461 1474 2721 2754 2860 2884 2924 2931 2958 2963 2964 2977 2994 2997 2999 3000 3002 3005 3007 3035 3327 3414", "structure_Å": "Mo1 0.00 0.00 1.56; C2 -0.31 2.66 4.17; H3 0.72 2.40 4.44; H4 -0.88 1.74 3.99; H5 -0.76 3.19 5.02; C6 -0.32 3.54 2.90; C7 -1.76 3.89 2.56; H8 -1.79 4.68 1.77; H9 -2.27 4.36 3.42; H10 -2.33 3.00 2.27; C11 0.47 4.83 3.18; H12 1.53 4.61 3.41; H13 0.46 5.49 2.29; H14 0.04 5.39 4.03; N15 0.32 2.81 1.79; H16 1.29 2.59 2.06; C17 3.78 -1.46 2.57; H18 4.42 -1.73 3.43; H19 3.20 -2.34 2.29; H20 4.49 -1.13 1.76; C21 2.86 -0.27 2.90; C22 2.04 -0.62 4.16; H23 1.36 0.20 4.41; H24 1.45 -1.53 3.98; H25 2.70 -0.80 5.02; C26 3.70 0.99 3.16; H27 4.29 1.24 2.25; H28 3.07 1.85 3.41; H29 4.42 0.83 3.98; N30 1.92 -0.03 1.80; N31 -1.89 0.04 1.86; H32 -2.64 -0.09 2.55; Mo(s) -2.15 0.10 -0.18; Mo(s) 2.10 0.08 -0.24; Mo(s) -0.06 -1.92 -0.19; Mo(s) -0.07 2.18 -0.15; Mo(s) -2.17 4.34 -0.34"}}, "notes": ["Whatever has over nine atoms other than H is in a wider cell than the rest. Each energy is taken against its own cell's clean slab."], "doubts": ["Some of these results are doubtful; see the notes after them."], "notes_on_the_results": {"doubts": ["Mo((CH3)3CN)(NH)* had the program's warning on its electronic state: density in vacuum.", "The top had the program's warning on its electronic state: density in vacuum."]}, "run_times": ["a search for a fragment's poses with the learned potential PET-MAD (194 atoms): 1,898 s on 16 vCPUs (AMD EPYC).", "a search for a step's saddles with the learned potential PET-MAD (194 atoms): 2,368 s on 16 vCPUs (AMD EPYC).", "rev-vdW-DF2 search for a saddle and its ends in our DFT code, with the learned potential PET-MAD choosing the steps, 2 runs (194 atoms): 3,406 to 9,967 s each on 16 vCPUs (Intel Xeon).", "rev-vdW-DF2 relaxation of a slab in our DFT code (162 atoms): 446 s on 16 vCPUs (Intel Xeon).", "rev-vdW-DF2 single point on a slab in our DFT code, with a search for lower electronic states, 3 runs (162 to 194 atoms): 73 to 807 s each on 16 vCPUs (AMD EPYC, Intel Xeon).", "r²SCAN+rVV10 single point on a slab in our DFT code, with a search for lower electronic states, 2 runs (162 to 194 atoms): 229 to 495 s each on 16 vCPUs (AMD EPYC).", "optB88-vdW single point on a slab in our DFT code, with a search for lower electronic states, 2 runs (162 to 194 atoms): 88 to 150 s each on 16 vCPUs (AMD EPYC, Intel Xeon).", "RPBE single point on a slab in our DFT code, with a search for lower electronic states, 2 runs (162 to 194 atoms): 68 to 122 s each on 16 vCPUs (AMD EPYC).", "searches for saddles and their ends with a learned potential, and not DFT (194 atoms): 33 s on one shared H100.", "rev-vdW-DF2 force constants of an adsorbate by finite differences in our DFT code, 6 runs (194 atoms): 2,319 to 8,415 s each on 16 vCPUs (AMD EPYC, Intel Xeon)."]}